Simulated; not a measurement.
{"formula": "La5Pb3", "space_group": "P6_3/mcm", "property": "phonon-limited electrical resistivity", "method": {"name": "An attempt at harmonic phonons and their coupling to the electrons by linear response in r²SCAN, without spin–orbit coupling, and then at the Boltzmann equation, whose result our own script scales to the converged plasma energy", "program": "dft", "known_error": "In our tests it gave 0.35 to 1.6 times the measured resistivities of 37 compounds, and typically 0.85 times."}, "notes": ["The DFT code relaxed the crystal again in r²SCAN, where its volume is 0.2% smaller, its cell's proportions change by 4% and its atoms move by up to 0.19 Å. Linear response gave its harmonic phonons and their coupling to the electrons, on a mesh that stands for a supercell 14 Å wide. The electrons' smearing of 0.4 eV, with which the phonons were calculated, can hide a weak charge-density wave. For the sums over the Fermi surface, the phonons and their coupling were interpolated onto a much denser mesh.", "Spin–orbit coupling is left out, which may matter with Pb.", "The remaining notes are on the crystal's structure and ground state.", "r²SCAN can give a metal moments that are too large, or that the real one lacks, and can choose the wrong order."], "caution": "Some of these results are doubtful; see the notes after them.", "values": {"resistivity_300K_microohm_cm": null}, "structure": {"cell": {"a": 9.717, "c": 6.962}, "sites": [["La", "4d", "1/3", "2/3", 0], ["La", "6g", 0.2611, 0, 0.25], ["Pb", "6g", 0.6175, 0, 0.25]], "relaxed_in": "r²SCAN", "starting_structure": "a calculated one from the Materials Project"}, "ground_state": {"method": "r²SCAN", "program": "dft", "energy_above_hull_meV_per_atom": 0, "magnetic_order": "ferromagnetic"}, "notes_on_the_results": {"notes": ["No value is given. The ground state has moments, which a run in PBEsol didn't keep, and this calculation is of the crystal without them.", "It is a semimetal or a poor metal, with a plasma energy of 1.4 eV in r²SCAN, whose few carriers depend too much on the functional and the mesh. The run's numbers follow all the same. They may be far off.", "By the Boltzmann equation, phonons give a perfect crystal 316 μΩ cm at 300 K, as the inverse of its mean conductivity. It is 318 in the plane of a and b, and 313 along c.", "Carriers, in r²SCAN: a plasma energy of 1.36 eV, 0.70 states per eV per atom at the Fermi level, and a root mean square speed of 0.19 × 10⁶ m/s. The plasma energy is a root mean square over directions. It is 1.32 in the plane of a and b, and 1.45 along c.", "Scattering: λ = 0.42, and λ_tr = 0.47 with each collision counted by how much it turns the current. Half of λ_tr comes from phonons under 7.1 meV. The lifetime, by Drude's formula, is 8.34 fs.", "In μΩ cm, the resistivity is 1207 λ_tr over the square of the plasma energy in eV, times 0.99 for how fully 300 K excites the phonons, and times 1.05 for the rest: the current favours the states that scatter least, and the bands change within kT of the Fermi level. With only the temperature and the phonons' excitation changed, as in Ziman's formula, it rises by 0.339% per K at 300 K, and falls to 72.6 μΩ cm at 77 K, where that formula errs high. Half of the resistivity at 77 K comes from phonons under 6.8 meV.", "The mean free path, weighted by the current, is 1.95 nm. That is so short that a real crystal's resistivity would begin to saturate, below this value. A square wire 8 nm wide along c, the best of three directions at right angles, would have 353 μΩ cm, if its walls scatter every electron diffusely. Wires in other directions may differ: in our two tests on cubic metals, they gave up to 7% more in NiAl, and about twice as much in ReO₃.", "By Drude's formula, the resistivity is scaled from the plasma energy on the Fermi surface's mesh to the converged one. The mean free path isn't scaled, and its change with the mesh isn't given. With an eighth of the points on the mesh for the Fermi surface, the resistivity comes out 1% lower, and changes by up to 3% along single directions, and the wire's differs by 3%. The full mesh's density of states is within 3% of the converged one. The phonons' own mesh wasn't refined."]}, "run_times": {"this_property": ["r²SCAN single point (16 atoms, 36 k-points): 35 s on 4 vCPUs (Intel Xeon).", "r²SCAN relaxation, 2 runs (16 atoms): 16 s (189 k-points, 2 steps) and 47 s (96 k-points, 6 steps) on 16 vCPUs (Intel Xeon).", "r²SCAN DFPT electron–phonon coupling with its ground state, Boltzmann resistivity and Eliashberg equations (16 atoms, 4×4×4 k-mesh, 2×2×2 q-mesh, 12×12×12 fine k- and q-mesh): 32 min on 60 vCPUs (Intel Xeon).", "Together these used 32 vCPU-hours."]}}